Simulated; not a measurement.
{"formula": "Ra2MnNpO6", "space_group": "Fm-3m", "property": "orbital make-up of the electronic states", "method": {"name": "r²SCAN+U (U = 1.7 eV on Mn and 1 eV on Np), with Löwdin's projections of the states", "program": "dft", "known_error": "We haven't tested it with a U on an f shell, and without a U another choice of orbitals often changes a share by 10 to 60% of itself, and typically moves a centre by 0.1 eV, or by 0.3 for an early metal's d and 0.7 for a metal's p."}, "notes": ["The DFT code projects the states on free atoms' orbitals, made orthogonal by Löwdin's method, and our own script averages over energy, so counts and shares are approximate.", "A shell's centre is the mean energy of the middle 80% of its filled states, over all its element's atoms, and its marks are the means around their 10% and 90% points. Its count includes its share of the bonds, so a formally empty shell has one too.", "What a shell has below the lowest energy that is counted, as in the 2s bands of N, O and F, is left out, so its count can be short.", "Energies are from the valence-band top, and states are counted down to −12 eV. A shell may have gaps between its marks, so its centre is a mean and needn't be a level. Weight in a distant band can pull a mark far out, and the centre too.", "The U lowers the filled states of the shell that it acts on and raises the empty ones, so these figures depend on its size.", "In reality the 5f states of Np are much changed by spin–orbit coupling and by correlation, which are left out, so their figures are only a rough guide.", "The shares of the highest filled and the lowest empty state are means over any states that are degenerate with them. Those within 0.3 eV can differ, since a flatter band nearby can outweigh that state.", "The rest of the states lies in shells that aren't named, such as most elements' outer s, or in no orbital, as between the atoms. Most metals' empty p shells aren't projected on, so their neighbours' counts and shares take in part of that weight.", "The empty d shell of Ra is projected on for the shares, and not for the counts.", "The d shells of Ra and Np are wide enough to take in part of the neighbours' states, so their weight in the filled states can be too high.", "The remaining notes are on the crystal's structure and ground state.", "Nearly all the compounds of Ra from which the hull is built are copies of like elements' compounds, so a missing competing phase is likelier than usual.", "The ground state's moments on neptunium are the spins alone, without the orbital moments that spin–orbit coupling brings. The real moments on neptunium, and their order, may be quite different, or they may vanish.", "In our tests on oxides, the gap in r²SCAN with a U missed measured ones by 0.5 eV on average, and was about as often too wide as too narrow.", "r²SCAN+U can choose the wrong magnetic order, or give one to a crystal that really has none."], "caution": "The crystal's structure or ground state is in some doubt; see the notes after the results.", "values": {"filled_shells": {"Mn 3d": {"electrons_per_atom": 5.1, "centre_eV": -2.54, "lower_mark_eV": -4.4, "upper_mark_eV": -0.3}, "Np 6d": {"electrons_per_atom": 1.8, "centre_eV": -3.95, "lower_mark_eV": -8.1, "upper_mark_eV": -2.8}, "Np 5f": {"electrons_per_atom": 3.6, "centre_eV": -2.12, "lower_mark_eV": -3.5, "upper_mark_eV": -0.6}, "O 2p": {"electrons_per_atom": 4.9, "centre_eV": -2.76, "lower_mark_eV": -4.5, "upper_mark_eV": -1.3}}, "shares_within_0.3_eV_of_the_valence_band_top_percent": {"Mn 3d": 40, "O 2p": 33, "Np 5f": 20, "Np 6d": 1, "the rest": 6}, "shares_within_0.3_eV_of_the_conduction_band_bottom_percent": {"Np 5f": 71, "O 2p": 18, "Mn 3d": 1, "Ra 6d": 1, "the rest": 10}, "shares_of_the_highest_filled_state_percent": {"Mn 3d": 54, "O 2p": 37, "Np 6d": 1, "the rest": 8}, "shares_of_the_lowest_empty_state_percent": {"Np 5f": 72, "O 2p": 14, "Mn 3d": 1, "the rest": 13}, "other_spins_edge_below_the_valence_band_top_eV": 1.14, "other_spins_edge_above_the_conduction_band_bottom_eV": 0.53, "top_and_bottom_have_opposite_spins": false}, "structure": {"cell": {"a": 8.529}, "sites": [["Ra", "8c", 0.25, 0.25, 0.25], ["Mn", "4a", 0, 0, 0], ["Np", "4b", 0.5, 0.5, 0.5], ["O", "24e", 0.2552, 0, 0]], "relaxed_in": "r²SCAN+U (U = 1.7 eV on Mn and 1 eV on Np)", "starting_structure": "a guess, made by putting other elements into another crystal's structure, with its cell estimated from like compounds, by learned potentials and a fit to DFT's volumes"}, "ground_state": {"method": "r²SCAN+U", "program": "dft", "energy_above_hull_meV_per_atom": 0, "magnetic_order": "ferromagnetic"}, "notes_on_the_results": {"notes": ["The remaining notes are on the crystal's structure and ground state.", "The electrons with a U may settle in several states, and this is the lowest that a search found in this cell."]}, "run_times": {"this_property": ["r²SCAN+U single point with density of states, 2 runs (10 atoms, 5×5×5 k-mesh, 11×11×11 k-mesh for the density of states, spin-polarised): 25 s each on 16 vCPUs (Intel Xeon).", "Of these, the runs added for the analysis of the shells (methods run: r²SCAN+U) used 6.7 vCPU-minutes.", "Of these, the runs added for the analysis of the band edges (methods run: r²SCAN+U) used 6.7 vCPU-minutes.", "A calculation may also rest on runs that weren't added for it."]}}